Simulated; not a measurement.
{"formula": "MnAu5Ga", "space_group": "Cmcm", "property": "magnetic ground state among collinear orders", "method": {"name": "r²SCAN", "program": "dft", "known_error": "On metals of V to Ni other than oxides and halides in our tests, it told rightly whether a magnet has a net moment or is an antiferromagnet in 82 of 96, made strong magnets' net moments 14% too large on average, and gave moments to 13 of 22 that have no magnetic order. Its competing phases and elements may have used any of our builds. Put on one zero, their energies agreed within 0.13 meV per atom in nine of ten, but about one magnetic run in fifty ended in another state."}, "notes": ["The moments are spins alone, and a site's is that within a sphere whose radius is about 0.4 of its atom's shortest bond.", "A label such as Au2 counts that element's sites, in the structure's order.", "The values with spin–orbit coupling rest on a further run, with no atom moved and the spins started along c. All the others leave it out.", "Plain r²SCAN's moments in the antiferromagnetic metals that we tested were about right where the measured ones are large, but 1 to 2 μB too high where those are about 2 μB or less. Plain r²SCAN also gives moments, small or large, to many metals that have no magnetic order."], "caution": "Some of these results are doubtful; see the notes after them.", "structure": {"cell": {"a": 7.627, "b": 5.713, "c": 11.378}, "sites": [["Mn", "4a", 0, 0, 0], ["Au", "4c", 0, 0.0325, 0.25], ["Au", "16h", 0.195, 0.3578, 0.1075], ["Ga", "4c", 0, 0.6033, 0.25]], "relaxed_in": "r²SCAN", "starting_structure": "a calculated one from the Alexandria database"}, "values": {"magnetic_order": "antiferromagnetic", "kind_of_order_is_decided_in_this_method": true, "net_moment_μB_per_formula_unit": 0.0, "site_moments_μB": {"Mn": [4.26, -4.26], "Au2": [0.03, -0.03]}, "with_spin_orbit": {"sizes_of_spin_moments_μB": {"Mn": 4.24}}, "without_it_on_the_same_k_points": {"sizes_of_spin_moments_μB": {"Mn": 4.25}}, "list_of_orders": [{"order": "the ground state's order (spins opposed in none of the Mn–Mn pairs at 4.75 Å, none at 5.70 Å and all at 5.74 Å)", "energy_meV_per_magnetic_atom": -27}, {"order": "spins opposed in none of the Mn–Mn pairs at 4.75 Å, none at 5.70 Å and half at 5.74 Å", "energy_meV_per_magnetic_atom": -9.8}, {"order": "spins opposed in all of the Mn–Mn pairs at 4.75 Å, none at 5.70 Å and all at 5.74 Å", "energy_meV_per_magnetic_atom": -8.2}, {"order": "spins opposed in half of the Mn–Mn pairs at 4.75 Å, all at 5.70 Å and all at 5.74 Å", "energy_meV_per_magnetic_atom": -3.9}, {"order": "parallel spins", "energy_meV_per_magnetic_atom": 0}]}, "ground_state": {"method": "r²SCAN", "program": "dft", "energy_above_hull_meV_per_atom": 52}, "notes_on_the_results": {"notes": ["By their coarse meshes of k-points, the list's energies can be several meV off.", "Spins are parallel out to 4.76 Å, and opposed in all of the Mn–Mn pairs at 5.69 Å and in none at 5.71 Å. The spins form alternating (001) layers, 5.7 Å apart.", "This is the lowest state found from nine collinear starts. The list's distances and energies, per Mn, are from rougher runs with fewer k-points, on the structure relaxed from parallel spins. With the two compared states relaxed and with the full k-points, this state lies 23 meV per Mn below parallel spins. The list leaves out further states, from +5.6 up."]}}